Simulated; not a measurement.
{"formula": "Y2TaPd9", "space_group": "P4/mmm", "property": "core-level shift in X-ray photoemission", "of": {"line": "Ta 4f", "reference": "tantalum, in space group 229"}, "method": {"name": "r²SCAN without spin–orbit coupling, with a core electron lifted to the Fermi level on one atom in a supercell of 48 atoms, and the valence electrons relaxed (ΔSCF). Our own script subtracts the reference crystal's result", "program": "VASP 6.6.1", "known_error": "In our tests on 43 lines of metals it missed the measured shifts by 0.3 eV on average, and Pd's and Pt's in intermetallics were about 0.6 too high."}, "notes": ["A positive shift is a higher binding energy than the reference's. The initial-state part is from the level's depth in the ground state, and the screening part is positive where the hole is screened less well than in the reference. Satellites, vibrations and surfaces are left out.", "The level's depth is from the crystal's own cell, and the screening part from two runs of the supercell with the same settings, with the hole and without. There the hole's atom is a species of its own, and the others may have softer PAW files.", "The reference was calculated at its measured structure."], "values": {"binding_energy_from_the_fermi_level_eV": 24.1, "binding_energy_shift_eV": 2.5, "initial_state_part_eV": 2.49, "screening_part_eV": 0.01, "counted_from": "the Fermi level", "reference_counted_from": "the Fermi level"}, "structure": {"cell": {"a": 4.032, "c": 12.148}, "sites": [["Y", "2g", 0, 0, 0.3331], ["Ta", "1a", 0, 0, 0], ["Pd", "1c", 0.5, 0.5, 0], ["Pd", "2e", 0, 0.5, 0.5], ["Pd", "2h", 0.5, 0.5, 0.3254], ["Pd", "4i", 0, 0.5, 0.1523]], "relaxed_in": "r²SCAN", "starting_structure": "a calculated one from the Alexandria database"}, "ground_state": {"method": "r²SCAN", "program": "our DFT code", "energy_above_hull_meV_per_atom": 0, "magnetic_order": "none"}, "run_times": {"this_property": ["VASP, r²SCAN ground state with its core levels, 2 runs: 19 s (1 atom, 23×23×23 k-mesh) and 3.5 min (12 atoms, 432 k-points) on 16 vCPUs.", "VASP, r²SCAN ΔSCF core-level binding energy from a ground state and a core-hole run, 2 runs: 5.0 min (27 atoms, 4×4×4 k-mesh) and 12 min (48 atoms, 36 k-points) on 16 vCPUs.", "Together these used 5.5 vCPU-hours.", "Its runs, timed or not, include those on its reference."]}}